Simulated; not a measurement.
{"material": "amorphous Ta₇₃Al₂₇ oxide", "nominal_atomic_percent": {"Al": 8.36, "O": 69.04, "Ta": 22.6}, "how_its_cells_were_made": "The learned potential PET-MAD-S 1.6 cooled 6 melts of about 98 atoms (starting temperature 4200 to 4400 K) at 93 to 97 K/ps, with its pressure corrected to DFT's, to 45% of their starting temperature, and then to 300 K in a few ps. VASP, in r²SCAN+rVV10 without spin, then relaxed each glass's atoms and volume at 0 K. Springs kept the hot anions from pairing. So fast a quench leaves more disorder than a real glass has, and the composition may really crystallise or unmix.", "cells": 6, "density": {"method": "The volume that VASP's r²SCAN+rVV10 gave after the learned potential's quench.", "known_error": "It was 4% from the measured density (root mean square) in 45 oxide glasses and dense films.", "g_per_cm3": 6.73}, "thermal_conductivity": {"method": "Calculated by the harmonic theory of Allen and Feldman, in r²SCAN+rVV10 without spin, by our plane-wave PAW DFT code. That relaxed each cell's atoms again at its volume, to 0.003 eV/Å, and found its force constants by perturbation theory, at 500 eV and Γ. They were interpolated to 4×4×4 wavevectors, with the long-ranged forces of the Born charges. A mode's diffusivity sums its couplings to the others by the heat flux, and we gave that sum's delta function a Gaussian's standard deviation of 1.1 to 1.2 meV, which is four spacings of the lower half of the modes. The modes have Bose–Einstein statistics, and the structure is frozen at every temperature. Anharmonicity, the long free paths of sound waves, any electrons' heat and a film's interfaces are left out.", "known_error": "It usually reads low, and it failed its check on films. For about 55 bulk oxide glasses at room temperature, it gave a median 0.8 of the measured value, and 0.65 to 1.1 for eight in ten. About a quarter of those were measured as diffusivities, which we multiplied by our own heat capacities. For 19 oxide and nitride films the median was 0.8 too, but that range was 0.5 to 1.6, and it predicted the changes between one laboratory's films no better than assuming none. In–Zn and In–Ga–Zn oxides read 0.45 to 0.75, and no oxide of Hf or Zr could be checked. Other temperatures are nearly unchecked, and the cold values can be much lower still, as Si₃N₄'s was at 100 K.", "numerical_tests": "In tests on three to fourteen oxide cells each, other k-points, a higher cutoff or HSE06 moved the value at 300 K by under 2%. Twice the atoms moved Al₂O₃'s by 2%, and SiO₂'s by −1 ± 8%. VASP's force constants, with our own sum, agreed within 3% in two cells.", "at_300_k_w_per_m_k": 0.675, "its_standard_error_over_the_cells": 0.02, "by_cell_at_300_k_w_per_m_k": {"1": 0.661, "2": 0.605, "3": 0.678, "4": 0.728, "5": 0.628, "6": 0.751}, "thermal_diffusivity_at_300_k_mm2_per_s": 0.305, "by_temperature_w_per_m_k": {"100 K": 0.344, "150 K": 0.466, "200 K": 0.556, "250 K": 0.624, "300 K": 0.675, "400 K": 0.745, "500 K": 0.787, "600 K": 0.813}}, "minimum_thermal_conductivity": {"method": "Cahill and Pohl's formula, for comparison, with the speeds of sound from Voigt's averages of VASP's r²SCAN+rVV10 elastic constants. For those a learned potential proposed how the ions follow a strain.", "known_error": "For about 75 oxides and nitrides, the value at 300 K was a median 1.0 times the measured one, and 0.7 to 1.6 for eight in ten. Such cells' Young's moduli average about a fifth under the measured ones, so the speeds are probably a tenth low.", "longitudinal_and_transverse_speeds_km_per_s": [4.23, 2.32], "at_300_k_w_per_m_k": 0.81, "at_high_temperature_w_per_m_k": 0.88}, "thermodynamics": {"method": "Our harmonic sums over the same r²SCAN+rVV10 modes of our DFT code, at constant volume.", "known_error": "They weren't checked against measurements. They leave out anharmonicity, expansion, the glass transition and the configurational entropy.", "heat_capacity_j_per_g_k": {"100 K": 0.136, "150 K": 0.203, "200 K": 0.256, "250 K": 0.297, "300 K": 0.329, "400 K": 0.372, "500 K": 0.398, "600 K": 0.415}, "vibrational_entropy_at_300_k_j_per_k_and_mole_of_atoms": 19.0, "zero_point_energy_mev_per_atom": 76.2}, "vibrations": {"method": "Our sums over the same harmonic r²SCAN+rVV10 modes and Allen–Feldman diffusivities of our DFT code, with the cells pooled. A participation ratio is 1 where all atoms share a mode's energy equally.", "known_error": "They weren't checked against measurements. In four cells of various glasses, VASP's wavenumbers agreed within about 5 cm⁻¹ (root mean square). So small a cell describes the lowest band poorly, and overstates a localised mode's participation ratio.", "columns": ["per cent of the modes", "their mean diffusivity in mm²/s", "per cent of the conductivity at 300 K", "their mean participation ratio at Γ", "per cent of the infrared intensity at Γ, by the Born charges of every cell"], "by_wavenumber_per_cm": {"0 to 100": [10.0, 0.506, 23.0, 0.23, 0.6], "100 to 200": [16.2, 0.333, 23.6, 0.34, 3.5], "200 to 300": [15.4, 0.312, 19.6, 0.38, 9.3], "300 to 400": [13.5, 0.264, 13.0, 0.35, 11.4], "400 to 500": [11.3, 0.182, 6.5, 0.26, 11.7], "500 to 600": [9.3, 0.174, 4.3, 0.2, 16.8], "600 to 700": [8.0, 0.229, 4.0, 0.2, 21.6], "700 to 800": [5.9, 0.279, 2.8, 0.21, 12.2], "800 to 900": [4.8, 0.331, 2.1, 0.19, 8.1], "900 to 1000": [4.4, 0.218, 1.0, 0.13, 3.5], "1000 to 1100": [1.3, 0.08, 0.1, 0.07, 1.1]}}, "dielectric_response": {"method": "Perturbation theory in r²SCAN+rVV10 by our DFT code, on a shifted 2×2×2 mesh, with the ions' part from the harmonic modes at Γ. One soft mode can dominate that part in a cell, so these are medians over every cell.", "known_error": "These weren't themselves checked against measurements. In 356 oxide cells both constants were a median 2% above those of a method in VASP, whose static constant erred by about 25% against measured oxides. That one was 1.6 to 1.8 times too high for five of nine films with much La or Zr, and only 0.4 to 0.6 of the four highest measured constants, those of Nb₂O₅, SrTa₂O₆, LaLuO₃ and a bismuth borate.", "electronic_dielectric_constant": 3.85, "static_dielectric_constant": 14.7, "mean_born_charges_e": {"Al": 3.26, "O": -2.28, "Ta": 5.75}}, "run_times": ["r²SCAN+rVV10 relaxation, perturbation theory with a field and Allen–Feldman sums in our DFT code, 6 runs (97 to 103 atoms): 446 to 604 s each on 16 vCPUs (AMD EPYC)."]}